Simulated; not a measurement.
{"formula": "Rh5Si3", "space_group": "Pbam", "property": "phonon-limited electrical resistivity", "method": {"name": "An attempt at harmonic phonons and their coupling to the electrons by linear response in r²SCAN, without spin–orbit coupling", "program": "dft", "known_error": "In our tests, several metals that have been made had an imaginary phonon in PBEsol, and of the 48 that didn't, three had one in r²SCAN."}, "values": {"resistivity_300K_microohm_cm": null}, "structure": {"cell": {"a": 5.347, "b": 10.217, "c": 3.868}, "sites": [["Rh", "2a", 0, 0, 0], ["Rh", "4g", 0.1605, 0.2875, 0], ["Rh", "4h", 0.1662, 0.6074, 0.5], ["Si", "2c", 0, 0.5, 0], ["Si", "4h", 0.094, 0.8447, 0.5]], "relaxed_in": "r²SCAN", "starting_structure": "a calculated one from the Materials Project"}, "ground_state": {"method": "r²SCAN", "program": "dft", "energy_above_hull_meV_per_atom": 42, "magnetic_order": "none"}, "notes_on_the_results": {"notes": ["No value is given. In r²SCAN it has an imaginary harmonic phonon, of 1.4i meV at q = (0, 0, 0.33) in the reciprocal axes of the cell that is given, which is small enough to be an error of the meshes or the functional. In that phonon, Rh has 53% of the atoms' mean square displacement and Si 47%. That displacement is 44% along b, 37% along a and 19% along c. Of the mean square motion between Rh and its nearest neighbours (Si), 22% is along the bonds and the rest across them. The interpolated phonons have a larger imaginary one, of 4.7i meV, which may be a real instability or the interpolation's fault. There were 2 runs, in which the phonons' mesh, the k-points and the Fermi surface's mesh stood for supercells of the following widths. At 13, 38 and 103 Å, a calculated phonon was imaginary, at 0.9i meV. At 15, 31 and 93 Å, a calculated phonon was imaginary, at 1.4i meV. No larger mesh was tried, by our limits on a calculation's memory and time."]}, "run_times": {"this_property": ["r²SCAN single point (16 atoms, 48 k-points): 9 s on 4 vCPUs (Intel Xeon).", "r²SCAN single point (16 atoms, 420 k-points): 8 s on 16 vCPUs (AMD EPYC).", "r²SCAN relaxation (16 atoms, 180 k-points, 2 steps): 6 s on 16 vCPUs (AMD EPYC).", "r²SCAN DFPT electron–phonon coupling with its ground state, Boltzmann resistivity and Eliashberg equations, completed despite an imaginary phonon, 2 runs (16 atoms): 1.7 h (216 k-points, 8-point q-mesh, 4,096-point fine k- and q-mesh) and 2.9 h (144 k-points, 18-point q-mesh, 3,888-point fine k- and q-mesh) on 60 vCPUs (Intel Xeon).", "Together these used 277 vCPU-hours."]}}